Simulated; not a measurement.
{"formula": "Ba3Bi5", "space_group": "Fdd2", "property": "electric field gradients and quadrupole couplings", "method": {"name": "r²SCAN+rVV10", "program": "dft", "known_error": "In our tests on 74 crystals, 83 quadrupole couplings of various elements lay typically 10% from the measured ones, and within 25% four times in five, though small ones can be far off."}, "notes": ["The gradients are for atoms at rest. Vzz is the tensor's principal value of largest size. A coupling is the size of eQVzz/h, for the isotope's tabulated quadrupole moment Q (Stone, IAEA, INDC(NDS)-0833, 2021, and for Bi arXiv:2503.19488). A site's number counts its element's sites in the structure's order. The gradients are calculated with harder PAW data than usual, which can change the gradients at elements other than Bi by about a tenth.", "Spin–orbit coupling is left out, which can move the gradients at and beside Bi. In our tests it moved some heavy elements' by next to nothing, and Bi's in Bi₂Se₃ by over half."], "caution": "Some of these results are doubtful; see the notes after them.", "values": {"sites": {"Ba1": {"Vzz_1e21_V_per_m2": 2.88, "asymmetry": 0.33, "isotope": "137Ba", "quadrupole_coupling_size_MHz": 16.4, "highest_NQR_line_MHz": 8.35}, "Ba2": {"Vzz_1e21_V_per_m2": 3.06, "asymmetry": 0.8, "isotope": "137Ba", "quadrupole_coupling_size_MHz": 17.5, "highest_NQR_line_MHz": 9.64}, "Bi1": {"Vzz_1e21_V_per_m2": -68.9, "asymmetry": 0.57, "Vzz_axis": "at 88° to its shortest bond (to Bi)", "isotope": "209Bi", "quadrupole_coupling_size_MHz": 703, "highest_NQR_line_MHz": 114}, "Bi2": {"Vzz_1e21_V_per_m2": -88.8, "asymmetry": 0.36, "Vzz_axis": "at 90° to its shortest bond (to Bi)", "isotope": "209Bi", "quadrupole_coupling_size_MHz": 906, "highest_NQR_line_MHz": 149}, "Bi3": {"Vzz_1e21_V_per_m2": -97.8, "asymmetry": 0.64, "Vzz_axis": "at 88° to its shortest bond (to Bi)", "isotope": "209Bi", "quadrupole_coupling_size_MHz": 998, "highest_NQR_line_MHz": 161}}}, "structure": {"cell": {"a": 7.11, "b": 21.784, "c": 15.981}, "sites": [["Ba", "8a", 0, 0, 0], ["Ba", "16b", 0.0331, 0.1673, 0.5124], ["Bi", "8a", 0, 0, 0.4416], ["Bi", "16b", 0.0274, 0.1598, 0.0887], ["Bi", "16b", 0.0893, 0.1948, 0.9025]], "relaxed_in": "r²SCAN+rVV10", "starting_structure": "a calculated one from the Alexandria database"}, "ground_state": {"method": "r²SCAN+rVV10", "program": "dft", "energy_above_hull_meV_per_atom": 2, "magnetic_order": "none"}, "notes_on_the_results": {"notes": ["By Löwdin's projections, Bi1's p orbital along the axis of Vzz holds 1.38 electrons, and the two across it 1.06 each on average; Bi2's p orbital along the axis of Vzz holds 1.43 electrons, and the two across it 1.01 each on average; Bi3's p orbital along the axis of Vzz holds 1.42 electrons, and the two across it 0.97 each on average. These counts move charge from anions to cations, so they compare only between sites with like neighbours, and to about 0.03 electron. In our tests such counts followed large changes of a gradient, but not always those of about 10%.", "At Ba1 and Ba2, a coarser mesh of k-points may change the gradient by up to a quarter, or by 0.04 × 10²¹ V/m² where it is small.", "Where the asymmetry is near 1, Vzz's sign and axis say little."]}, "run_times": {"this_property": ["r²SCAN+rVV10 single point with electric field gradients, 2 runs (16 atoms, 800 eV cutoff): 2.3 min (192 k-points) and 3.5 min (324 k-points) on 16 vCPUs (AMD EPYC).", "r²SCAN+rVV10 single point (16 atoms, 192 k-points): 54 s on 16 vCPUs (AMD EPYC).", "Together these used 1.8 vCPU-hours."]}}